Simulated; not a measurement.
{"formula": "Rb2MoO2F4", "space_group": "Ama2", "property": "point defect", "of": {"defect": "V on Mo's site"}, "method": {"name": "HSE06 supercell at one k-point, with the atoms held where r²SCAN left them after a search in PBEsol, and corrected for its size", "program": "VASP 6.6.1, with our DFT code for the band gap and the permittivities, and pydefect 0.10.1 for the correction", "known_error": "Twelve levels of V to Ni in five semiconductors, none an oxide or halide, lay 0.2 eV too near the valence band on average and up to 0.75."}, "notes": ["Charges from +1 to −1 were calculated, in a supercell of 72 atoms whose images lie 10.4 Å apart. There, at one mean-value k-point, away from Γ, VASP relaxed twelve defect structures with PBEsol, and then, with r²SCAN, the best at each charge that the defect held. A relaxation stops, often at its first step in the second functional, once it is predicted to gain under 4 meV more in the first or 8 meV in the second, and that gain is counted. One that runs out of steps may have up to 50 meV left. The size correction (after Kumagai and Oba) uses a static permittivity of 6.1 to 7.8 by axis.", "This V has no valence electron left to give once the defect's charge is −1, so at +1 the further holes are on the host's atoms. Only the nearest neighbours are listed, so longer bonds may be left out.", "In such a compound of Mo, HSE06's gap may be too wide as well as too narrow, and the levels' depths err with it.", "The remaining notes are on the crystal's structure and ground state.", "In a wide-gap oxide of Ti, V, Nb, Ta, Mo or W, the gap in r²SCAN is typically 0 to 15% below the measured edge of absorption, by our tests."], "caution": "Some of these results are doubtful; see the notes after them.", "structure": {"cell": {"a": 7.06, "b": 14.106, "c": 6.044}, "sites": [["Rb", "4b", 0.25, 0.0475, 0], ["Rb", "4b", 0.25, 0.2282, 0.4877], ["Mo", "4b", 0.25, 0.385, 0.0106], ["O", "8c", 0.0619, 0.3839, 0.1918], ["F", "4b", 0.25, 0.018, 0.458], ["F", "4b", 0.25, 0.2475, 0.974], ["F", "8c", 0.0694, 0.378, 0.7449]], "relaxed_in": "r²SCAN", "starting_structure": "a calculated one from the Materials Project"}, "values": {"host_band_gap_eV": 5.11, "stable_charges": [1, 0, -1], "transition_levels": [{"charges": "+1/0", "above_valence_band_eV": 1.95, "below_conduction_band_eV": 3.16}, {"charges": "0/-1", "above_valence_band_eV": 2.35, "below_conduction_band_eV": 2.77}]}, "ground_state": {"method": "r²SCAN", "program": "our DFT code", "energy_above_hull_meV_per_atom": 0, "magnetic_order": "none"}, "notes_on_the_results": {"notes": ["VASP then ran HSE06 on three of the defect's structures and on the perfect cell, with the atoms held. Those are the states that were stable in r²SCAN or might become so, with any other spin that lay lowest in PBEsol but that neither of the two could hold, and the hybrid hasn't tested any other charge. The valence-band top is the perfect cell's highest level, moved by r²SCAN's step from its k-point to the true top, and the gap of 5.1 eV is HSE06's by our DFT code.", "As the Fermi level rises through the gap, the defect's charge goes from +1 to 0, then −1. (+1/0) lies 1.95 eV above the valence-band top and 3.16 eV below the conduction-band bottom. (0/−1) lies 2.35 eV above the valence-band top and 2.77 eV below the conduction-band bottom.", "Counting from the valence-band top, the study from r²SCAN's energies, in the same gap, has (+1/0) at 1.77 eV; (0/−1) at 2.37 eV.", "At a charge of −1, it has 2 O at 1.67 Å and 4 F at 1.87 to 2.11 Å, where Mo had 2 O at 1.72 Å and 4 F at 1.90 to 2.05 Å. At a charge of 0, with one unpaired electron and 99% of the atoms' spin on two O and one V, it has 2 O at 1.72 Å and 4 F at 1.83 to 1.94 Å, where Mo had 2 O at 1.72 Å and 4 F at 1.90 to 2.05 Å. At a charge of +1, it has 4 F at 1.77 to 1.82 Å and 2 O at 1.81 Å, where Mo had 2 O at 1.72 Å and 4 F at 1.90 to 2.05 Å, and lies 0.4 Å off the site, and two O have formed a bond of 1.44 Å.", "At a charge of −1, HSE06 leaves a force of 0.9 eV/Å, net of any in the perfect cell, on an atom, so that state might gain up to some tenths of an eV by relaxing.", "At a charge of −1 at least one starting structure didn't settle, or rearranged the whole cell, and is left out. Where V has a partly filled d or f shell, its levels are less sure, since its structures and spins come from semilocal functionals, and a hybrid too can misplace such a shell.", "Another form of this crystal is 1 meV per atom lower, so this one may be unstable to a distortion that this supercell can't hold."]}, "run_times": {"this_property": ["Our DFT code, r²SCAN single point (18 atoms, 36 k-points): 19 s on 4 vCPUs (Intel Xeon).", "Our DFT code, HSE06 single point with band energies (18 atoms, 3×3×3 k-mesh, bands at 2 k-points): 37 s on 16 vCPUs (AMD EPYC).", "Our DFT code, r²SCAN single point with band energies (18 atoms, 72 k-points, bands at 4 k-points): 32 s on 4 vCPUs (Intel Xeon).", "Our DFT code, r²SCAN DFPT Γ-point phonons, permittivity and Born charges with their ground state (18 atoms, 36 k-points, further k-points of its own for the field's response): 31 s on 16 vCPUs (AMD EPYC).", "pydefect, finite-size charge corrections, 11 runs: 2 to 3 s each on 4 vCPUs, summing to 24 s.", "Its runs, timed or not, include those on the perfect crystal, and the semilocal search for the defect's structures."]}}